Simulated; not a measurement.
{"formula": "CaTa2O6", "space_group": "Pnma", "property": "an insulator's onset of absorption, refractive index and limiting solar efficiency", "method": {"name": "an absorption spectrum, starting from the crystal as relaxed in r²SCAN", "program": "dft", "settings": {"gap": "own", "wavelength": 589, "thickness": 500}, "run_in": "r²SCAN", "by_quantity": ["optical gap: r²SCAN with independent particles and r²SCAN's gap, where absorption reaches 1 per μm", "birefringence: r²SCAN with independent particles and r²SCAN's gap, at 589 nm; in size", "birefringence: r²SCAN with independent particles and r²SCAN's gap, at long wavelengths; in size", "electronic permittivity: r²SCAN with independent particles and r²SCAN's gap; a mean over directions", "refractive index: r²SCAN with independent particles and r²SCAN's gap, at 589 nm; a mean over directions", "refractive index: r²SCAN with independent particles and r²SCAN's gap, at long wavelengths; a mean over directions"], "in_general": "Direct transitions are summed as independent particles, usually on r²SCAN's bands, and all are moved by one shift, to the chosen method's least direct gap. Excitons, local fields, phonons and spin–orbit coupling are left out. Abbe numbers are typically a quarter too high, and absorption near the edge is often only half the measured. The DFT code gives the shifted dielectric function and the gap's transitions, from few k-points, since it interpolates by k·p theory. Our own scripts work out the absorption, indices, Kane energy and a film's limiting efficiency under NREL's ASTM G173 spectrum."}, "structure": {"cell": {"a": 11.093, "b": 7.505, "c": 5.363}, "sites": [["Ca", "4c", 0.0419, 0.25, 0.0416], ["Ta", "8d", 0.1411, 0.5056, 0.538], ["O", "4c", 0.1449, 0.25, 0.4479], ["O", "4c", 0.378, 0.25, 0.1631], ["O", "8d", 0.0241, 0.5406, 0.2712], ["O", "8d", 0.2122, 0.061, 0.8704]], "relaxed_in": "r²SCAN", "starting_structure": "a measured one from the Crystallography Open Database"}, "values": {"photon_energy_at_which_absorption_reaches_1_per_μm_in_eV": 4.26, "height_of_the_onset_of_absorption_above_the_band_gap_in_eV": 0.17, "Kane_energy_of_the_transition_across_the_least_direct_gap_in_eV": 0.0, "spread_of_the_onset_of_absorption_between_polarisations_in_eV": 0.24, "absorption_coefficient_at_589_nm_in_per_μm": 0, "limiting_solar_efficiency_of_a_film_500_nm_thick_in_%": 0.0, "refractive_index_at_589_nm": 2.25, "refractive_index_at_589_nm_if_that_lies_below_the_direct_gap": 2.25, "long-wave_refractive_index_by_independent_particles": 2.17, "electronic_permittivity_by_independent_particles": 4.71, "birefringence_at_589_nm": 0.124, "birefringence_at_589_nm_if_that_lies_below_the_direct_gap": 0.124, "long-wave_birefringence_by_independent_particles": 0.097, "Abbe_number": 21.3}, "notes_on_the_results": {"notes": ["Optical spectrum by independent particles, in the DFT code with r²SCAN, without excitons, local fields, phonons or spin–orbit coupling. The least direct gap is the same as in r²SCAN, 4.10 eV. That is also its band gap, to within 0.02 eV.", "The transition across r²SCAN's least direct gap, at Γ, is forbidden or nearly so: its Kane energy 2|p|²/m is under 0.01 eV. The first one at that point whose mean Kane energy is 1 eV or more lies 0.52 eV higher.", "Averaged over polarisations, absorption reaches 1 per μm (10⁴ cm⁻¹) at 4.26 eV, which is 0.17 eV above the band gap of 4.09 eV, and 10 per μm at 4.45 eV. At 589 nm (2.10 eV) there is none.", "Some polarisation reaches 1 per μm at 4.24 eV, and at 4.48 eV all of them do, a spread of 0.24 eV. By axis, it is first reached at 4.32 eV along a, 4.24 eV along b and 4.48 eV along c.", "Up to 11 eV, the mean ε₂ has peaks of 7.2 at 6.4 eV and 5.0 at 10.1 eV.", "With the ions held, the mean permittivity is 4.71 in the static limit, for a long-wave index of 2.17 and a birefringence of 0.097. At 589 nm the mean refractive index is 2.25 (2.25 along a, 2.30 along b and 2.18 along c), with a birefringence of 0.124. The mean index rises by 0.0586 from 656 to 486 nm, for an Abbe number of 21.3.", "So wide a gap takes little sunlight: a film 500 nm thick would have a limiting efficiency of 0.0%."]}, "run_times": {"this_calculation": ["r²SCAN single point with independent-particle optics, 2 runs (36 atoms, 36 k-points): 24 s (1 k-point for the optics, 119 empty bands) and 10 min (160 empty bands) on 4 vCPUs (AMD EPYC)."]}}